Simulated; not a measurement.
{"series": "Dopants on 1.56% of the As sites of InAs (2.8×10²⁰ cm⁻³)", "what_changes": "the dopant", "about": "These values are gathered from the members' own records, and the series may have further members that aren't given here. A pair of members is compared in the methods that have both. The methods disagree on it if two put it in opposite orders, each by more than any stated margin, and it's otherwise too close to tell if one is within that margin. Signs are counted likewise. A percentage is null where the mean size is within the margin. Agreement between methods doesn't show that they're right.", "quantities": [{"quantity": "free electrons for each dopant, with holes negative", "methods_and_checks": ["Plane-wave PAW calculations in VASP 6.6.1 (our patched build) of ordered supercells with the undoped lattice, on r²SCAN's structures (with rVV10 in a layered host), with no spin–orbit coupling. Our own script unfolds their bands onto the host's."], "agreement": {"margin": 0.15, "all methods": {"on_each_pair's_order": {"agree": 39, "disagree": 0, "too_close_to_tell": 16}}, "TASK against r²SCAN": {"on_each_pair's_order": {"agree": 39, "disagree": 0, "too_close_to_tell": 16}, "mean_difference": 0.0, "mean_absolute_difference_as_percent_of_the_mean_size": 0.0}, "LAK against r²SCAN": {"on_each_pair's_order": {"agree": 39, "disagree": 0, "too_close_to_tell": 16}, "mean_difference": 0.0, "mean_absolute_difference_as_percent_of_the_mean_size": 0.0}}}, {"quantity": "the change in the gap between the host's band edges, at the undoped lattice, in eV", "methods_and_checks": ["Plane-wave PAW calculations in VASP 6.6.1 (our patched build) of ordered supercells with the undoped lattice, on r²SCAN's structures (with rVV10 in a layered host), with no spin–orbit coupling. Our own script unfolds their bands onto the host's. None of these functionals has the carriers' dynamical screening, which narrows a real doped crystal's gap, and only the hybrid has part of their exchange. The gap's narrowing by carriers missed our check: for Si in β-Ga₂O₃ and Zn in GaAs, HSE06 gave only about 12% of that inferred from measurements, and the meta-GGAs about 5%. For 11 isovalent dopants in tetrahedral hosts and In₂O₃, HSE06's change of gap, with the lattice free, always had the measured sign, and a median error of 0.02 eV, or 18% (15 to 34% in the meta-GGAs). It missed our check on the differences between one host's dopants. The array's shape matters. For 147 dopants in two shapes of cell, scaled to one concentration, r²SCAN's change of gap differed by a median of 0.012 eV (28% of it), and for one in ten by over 0.04 eV, or more than its own size. The edges are the host's own, at Γ and at Γ, and each is the mean of any states that the dopant splits, at one k-point of the cell. Its own states, a split-off one or another valley may lie further into the gap."], "agreement": {"margin": 0.01, "all methods": {"on_each_pair's_order": {"agree": 48, "disagree": 0, "too_close_to_tell": 7}}, "TASK against r²SCAN": {"on_each_pair's_order": {"agree": 48, "disagree": 0, "too_close_to_tell": 7}, "mean_difference": -0.0145, "mean_absolute_difference_as_percent_of_the_mean_size": 29.2}, "LAK against r²SCAN": {"on_each_pair's_order": {"agree": 48, "disagree": 0, "too_close_to_tell": 7}, "mean_difference": -0.0175, "mean_absolute_difference_as_percent_of_the_mean_size": 34.5}}}, {"quantity": "the change in the gap once the lattice is free, in eV", "methods_and_checks": ["Plane-wave PAW calculations in VASP 6.6.1 (our patched build) of ordered supercells with the undoped lattice, on r²SCAN's structures (with rVV10 in a layered host), with no spin–orbit coupling. Our own script unfolds their bands onto the host's. None of these functionals has the carriers' dynamical screening, which narrows a real doped crystal's gap, and only the hybrid has part of their exchange. The gap's narrowing by carriers missed our check: for Si in β-Ga₂O₃ and Zn in GaAs, HSE06 gave only about 12% of that inferred from measurements, and the meta-GGAs about 5%. For 11 isovalent dopants in tetrahedral hosts and In₂O₃, HSE06's change of gap, with the lattice free, always had the measured sign, and a median error of 0.02 eV, or 18% (15 to 34% in the meta-GGAs). It missed our check on the differences between one host's dopants. The array's shape matters. For 147 dopants in two shapes of cell, scaled to one concentration, r²SCAN's change of gap differed by a median of 0.012 eV (28% of it), and for one in ten by over 0.04 eV, or more than its own size. The edges are the host's own, at Γ and at Γ, and each is the mean of any states that the dopant splits, at one k-point of the cell. Its own states, a split-off one or another valley may lie further into the gap. To that is added the undoped host's change of gap, in r²SCAN, under the strain that would free the doped cell."], "agreement": {"margin": 0.01, "all methods": {"on_each_pair's_order": {"agree": 24, "disagree": 0, "too_close_to_tell": 4}}, "TASK against r²SCAN": {"on_each_pair's_order": {"agree": 24, "disagree": 0, "too_close_to_tell": 4}, "mean_difference": -0.018, "mean_absolute_difference_as_percent_of_the_mean_size": 32.0}, "LAK against r²SCAN": {"on_each_pair's_order": {"agree": 24, "disagree": 0, "too_close_to_tell": 4}, "mean_difference": -0.0218, "mean_absolute_difference_as_percent_of_the_mean_size": 37.1}}}, {"quantity": "the Fermi level's depth into the valence band, in eV", "methods_and_checks": ["Plane-wave PAW calculations in VASP 6.6.1 (our patched build) of ordered supercells with the undoped lattice, on r²SCAN's structures (with rVV10 in a layered host), with no spin–orbit coupling. Our own script unfolds their bands onto the host's. The rise of the absorption edge, or of the Fermi level over the valence edge, missed our check: for 10 donors in oxides and GaN, HSE06's was always above the measured one, by a median of 0.24 eV, or 82%, and the meta-GGAs' by 0.23 to 0.29 eV. It had the right order in 39 of the 41 pairs of one lab's samples that differ by over 0.05 eV. Between two shapes of cell, for 120 donors and acceptors in r²SCAN, the dopant's effect on the Fermi level differed by a median of 0.006 eV (2% of its depth), and for one in ten by over 0.04 eV (9%). Its effect on the mass differed by under 4% of the mass for nine in ten."], "agreement": {"margin": 0.03, "all methods": {"on_each_pair's_order": {"agree": 0, "disagree": 0, "too_close_to_tell": 3}}, "TASK against r²SCAN": {"on_each_pair's_order": {"agree": 0, "disagree": 0, "too_close_to_tell": 3}, "mean_difference": 0.003, "mean_absolute_difference_as_percent_of_the_mean_size": 2.7}, "LAK against r²SCAN": {"on_each_pair's_order": {"agree": 0, "disagree": 0, "too_close_to_tell": 3}, "mean_difference": -0.005, "mean_absolute_difference_as_percent_of_the_mean_size": 4.5}}}, {"quantity": "the holes' optical mass, in free electron masses", "methods_and_checks": ["Plane-wave PAW calculations in VASP 6.6.1 (our patched build) of ordered supercells with the undoped lattice, on r²SCAN's structures (with rVV10 in a layered host), with no spin–orbit coupling. Our own script unfolds their bands onto the host's. The masses missed our check against measured plasma energies: for 10 pairs of host and dopant, HSE06's median error was 32%, and the meta-GGAs' 19 to 34%. In HSE06, Mo in In₂O₃ got no mass, and counts as a miss. P in Ge was within 1%, Sn in In₂O₃ about 10% too light, C in GaAs 45% too heavy, and Nb in SrTiO₃ 65% too light. Two labs' masses for Al in ZnO themselves differ by a factor of 1.8. Between two shapes of cell, for 120 donors and acceptors in r²SCAN, the dopant's effect on the Fermi level differed by a median of 0.006 eV (2% of its depth), and for one in ten by over 0.04 eV (9%). Its effect on the mass differed by under 4% of the mass for nine in ten."], "agreement": {"margin": 0.04, "all methods": {"on_each_pair's_order": {"agree": 0, "disagree": 0, "too_close_to_tell": 3}}, "TASK against r²SCAN": {"on_each_pair's_order": {"agree": 0, "disagree": 0, "too_close_to_tell": 3}, "mean_difference": -0.0143, "mean_absolute_difference_as_percent_of_the_mean_size": 3.0}, "LAK against r²SCAN": {"on_each_pair's_order": {"agree": 0, "disagree": 0, "too_close_to_tell": 3}, "mean_difference": 0.02, "mean_absolute_difference_as_percent_of_the_mean_size": 4.2}}}, {"quantity": "the holes' optical mass over that of the undoped host's rigid bands with as many, less one, in %", "methods_and_checks": ["Plane-wave PAW calculations in VASP 6.6.1 (our patched build) of ordered supercells with the undoped lattice, on r²SCAN's structures (with rVV10 in a layered host), with no spin–orbit coupling. Our own script unfolds their bands onto the host's. Between two shapes of cell, for 120 donors and acceptors in r²SCAN, the dopant's effect on the Fermi level differed by a median of 0.006 eV (2% of its depth), and for one in ten by over 0.04 eV (9%). Its effect on the mass differed by under 4% of the mass for nine in ten."], "agreement": {"margin": 8.0, "all methods": {"on_each_pair's_order": {"agree": 0, "disagree": 0, "too_close_to_tell": 3}}, "TASK against r²SCAN": {"on_each_pair's_order": {"agree": 0, "disagree": 0, "too_close_to_tell": 3}, "mean_difference": 0.667, "mean_absolute_difference_as_percent_of_the_mean_size": null}, "LAK against r²SCAN": {"on_each_pair's_order": {"agree": 0, "disagree": 0, "too_close_to_tell": 3}, "mean_difference": 1.0, "mean_absolute_difference_as_percent_of_the_mean_size": null}}}, {"quantity": "the rise of the vertical absorption edge with holes, at the undoped lattice, in eV", "methods_and_checks": ["Plane-wave PAW calculations in VASP 6.6.1 (our patched build) of ordered supercells with the undoped lattice, on r²SCAN's structures (with rVV10 in a layered host), with no spin–orbit coupling. Our own script unfolds their bands onto the host's. None of these functionals has the carriers' dynamical screening, which narrows a real doped crystal's gap, and only the hybrid has part of their exchange. The rise of the absorption edge, or of the Fermi level over the valence edge, missed our check: for 10 donors in oxides and GaN, HSE06's was always above the measured one, by a median of 0.24 eV, or 82%, and the meta-GGAs' by 0.23 to 0.29 eV. It had the right order in 39 of the 41 pairs of one lab's samples that differ by over 0.05 eV."], "agreement": {"margin": 0.03, "all methods": {"on_each_pair's_order": {"agree": 1, "disagree": 0, "too_close_to_tell": 2}}, "TASK against r²SCAN": {"on_each_pair's_order": {"agree": 1, "disagree": 0, "too_close_to_tell": 2}, "mean_difference": -0.00967, "mean_absolute_difference_as_percent_of_the_mean_size": 5.0}, "LAK against r²SCAN": {"on_each_pair's_order": {"agree": 1, "disagree": 0, "too_close_to_tell": 2}, "mean_difference": -0.0257, "mean_absolute_difference_as_percent_of_the_mean_size": 13.4}}}, {"quantity": "the lattice's mean linear strain over the dopants' density, in Å³", "methods_and_checks": ["r²SCAN in VASP 6.6.1 (our patched build): the stress of an ordered supercell, relaxed at the undoped lattice, over the host's stiffness. Against measured lattices, for 17 dopants in Si, Ge, diamond, GaAs, GaSb and two oxides, the median error in the strain over the dopants' density was 0.25 Å³, or 9%, with every sign right, which passed our check. In those oxides, Nb's in SrTiO₃ was 1% too large, and Sn's in In₂O₃ 37% too small. It has no layered host."]}, {"quantity": "the scattering potential for holes, in eV Å³", "methods_and_checks": ["Plane-wave PAW calculations in VASP 6.6.1 (our patched build) of ordered supercells with the undoped lattice, on r²SCAN's structures (with rVV10 in a layered host), with no spin–orbit coupling. Our own script unfolds their bands onto the host's. The array folds host states near the valence edge onto each other, and the dopant's self-consistent potential mixes them. The scattering potential is the root-mean-square matrix element between those that first become nearly level, about 0.17 eV from the edge and 0.45 Å⁻¹ apart, times the cell's volume. Where a second band is nearly level at the same wavevector, the mean includes the element with it too, which may be zero by symmetry. In the Born approximation the rate of scattering between them goes as its square. It isn't a mobility, and says nothing of scattering between other states. It's left out where the dopant mixes them strongly with further levels. It hasn't been checked against measurements."], "agreement": {"margin": 10.0, "all methods": {"on_each_pair's_order": {"agree": 1, "disagree": 0}}, "TASK against r²SCAN": {"on_each_pair's_order": {"agree": 1, "disagree": 0}, "mean_difference": 0.5, "mean_absolute_difference_as_percent_of_the_mean_size": 3.8}, "LAK against r²SCAN": {"on_each_pair's_order": {"agree": 1, "disagree": 0}, "mean_difference": -0.5, "mean_absolute_difference_as_percent_of_the_mean_size": 6.3}}}, {"quantity": "the gap between the cell's own filled and empty bands, at the undoped lattice, in eV"}, {"quantity": "the scattering potential for electrons, in eV Å³", "methods_and_checks": ["Plane-wave PAW calculations in VASP 6.6.1 (our patched build) of ordered supercells with the undoped lattice, on r²SCAN's structures (with rVV10 in a layered host), with no spin–orbit coupling. Our own script unfolds their bands onto the host's. The array folds host states near the conduction edge onto each other, and the dopant's self-consistent potential mixes them. The scattering potential is the root-mean-square matrix element between those that first become nearly level, about 1.25 eV from the edge and 0.45 Å⁻¹ apart, times the cell's volume. Where a second band is nearly level at the same wavevector, the mean includes the element with it too, which may be zero by symmetry. In the Born approximation the rate of scattering between them goes as its square. It isn't a mobility, and says nothing of scattering between other states. It's left out where the dopant mixes them strongly with further levels. It hasn't been checked against measurements."], "agreement": {"margin": 10.0, "all methods": {"on_each_pair's_order": {"agree": 14, "disagree": 0, "too_close_to_tell": 1}}, "TASK against r²SCAN": {"on_each_pair's_order": {"agree": 14, "disagree": 0, "too_close_to_tell": 1}, "mean_difference": 3.33, "mean_absolute_difference_as_percent_of_the_mean_size": 6.0}, "LAK against r²SCAN": {"on_each_pair's_order": {"agree": 14, "disagree": 0, "too_close_to_tell": 1}, "mean_difference": 4.5, "mean_absolute_difference_as_percent_of_the_mean_size": 12.3}}}, {"quantity": "the Fermi level's depth into the conduction band, in eV", "methods_and_checks": ["Plane-wave PAW calculations in VASP 6.6.1 (our patched build) of ordered supercells with the undoped lattice, on r²SCAN's structures (with rVV10 in a layered host), with no spin–orbit coupling. Our own script unfolds their bands onto the host's. The rise of the absorption edge, or of the Fermi level over the valence edge, missed our check: for 10 donors in oxides and GaN, HSE06's was always above the measured one, by a median of 0.24 eV, or 82%, and the meta-GGAs' by 0.23 to 0.29 eV. It had the right order in 39 of the 41 pairs of one lab's samples that differ by over 0.05 eV. Between two shapes of cell, for 120 donors and acceptors in r²SCAN, the dopant's effect on the Fermi level differed by a median of 0.006 eV (2% of its depth), and for one in ten by over 0.04 eV (9%). Its effect on the mass differed by under 4% of the mass for nine in ten."], "agreement": {"margin": 0.03, "all methods": {"on_each_pair's_order": {"agree": 0, "disagree": 0, "too_close_to_tell": 3}}, "TASK against r²SCAN": {"on_each_pair's_order": {"agree": 0, "disagree": 0, "too_close_to_tell": 3}, "mean_difference": -0.068, "mean_absolute_difference_as_percent_of_the_mean_size": 5.7}, "LAK against r²SCAN": {"on_each_pair's_order": {"agree": 0, "disagree": 0, "too_close_to_tell": 3}, "mean_difference": -0.127, "mean_absolute_difference_as_percent_of_the_mean_size": 10.6}}}, {"quantity": "the electrons' optical mass, in free electron masses", "methods_and_checks": ["Plane-wave PAW calculations in VASP 6.6.1 (our patched build) of ordered supercells with the undoped lattice, on r²SCAN's structures (with rVV10 in a layered host), with no spin–orbit coupling. Our own script unfolds their bands onto the host's. The masses missed our check against measured plasma energies: for 10 pairs of host and dopant, HSE06's median error was 32%, and the meta-GGAs' 19 to 34%. In HSE06, Mo in In₂O₃ got no mass, and counts as a miss. P in Ge was within 1%, Sn in In₂O₃ about 10% too light, C in GaAs 45% too heavy, and Nb in SrTiO₃ 65% too light. Two labs' masses for Al in ZnO themselves differ by a factor of 1.8. Between two shapes of cell, for 120 donors and acceptors in r²SCAN, the dopant's effect on the Fermi level differed by a median of 0.006 eV (2% of its depth), and for one in ten by over 0.04 eV (9%). Its effect on the mass differed by under 4% of the mass for nine in ten."], "agreement": {"margin": 0.02, "all methods": {"on_each_pair's_order": {"agree": 0, "disagree": 0, "too_close_to_tell": 3}}, "TASK against r²SCAN": {"on_each_pair's_order": {"agree": 0, "disagree": 0, "too_close_to_tell": 3}, "mean_difference": 0.023, "mean_absolute_difference_as_percent_of_the_mean_size": 9.8}, "LAK against r²SCAN": {"on_each_pair's_order": {"agree": 0, "disagree": 0, "too_close_to_tell": 3}, "mean_difference": 0.0103, "mean_absolute_difference_as_percent_of_the_mean_size": 4.4}}}, {"quantity": "the electrons' optical mass over that of the undoped host's rigid bands with as many, less one, in %", "methods_and_checks": ["Plane-wave PAW calculations in VASP 6.6.1 (our patched build) of ordered supercells with the undoped lattice, on r²SCAN's structures (with rVV10 in a layered host), with no spin–orbit coupling. Our own script unfolds their bands onto the host's. Between two shapes of cell, for 120 donors and acceptors in r²SCAN, the dopant's effect on the Fermi level differed by a median of 0.006 eV (2% of its depth), and for one in ten by over 0.04 eV (9%). Its effect on the mass differed by under 4% of the mass for nine in ten."], "agreement": {"margin": 8.0, "all methods": {"on_each_pair's_order": {"agree": 0, "disagree": 0, "too_close_to_tell": 3}}, "TASK against r²SCAN": {"on_each_pair's_order": {"agree": 0, "disagree": 0, "too_close_to_tell": 3}, "mean_difference": 0.0, "mean_absolute_difference_as_percent_of_the_mean_size": null}, "LAK against r²SCAN": {"on_each_pair's_order": {"agree": 0, "disagree": 0, "too_close_to_tell": 3}, "mean_difference": 0.667, "mean_absolute_difference_as_percent_of_the_mean_size": null}}}, {"quantity": "the rise of the vertical absorption edge with electrons, at the undoped lattice, in eV", "methods_and_checks": ["Plane-wave PAW calculations in VASP 6.6.1 (our patched build) of ordered supercells with the undoped lattice, on r²SCAN's structures (with rVV10 in a layered host), with no spin–orbit coupling. Our own script unfolds their bands onto the host's. None of these functionals has the carriers' dynamical screening, which narrows a real doped crystal's gap, and only the hybrid has part of their exchange. The rise of the absorption edge, or of the Fermi level over the valence edge, missed our check: for 10 donors in oxides and GaN, HSE06's was always above the measured one, by a median of 0.24 eV, or 82%, and the meta-GGAs' by 0.23 to 0.29 eV. It had the right order in 39 of the 41 pairs of one lab's samples that differ by over 0.05 eV."], "agreement": {"margin": 0.03, "all methods": {"on_each_pair's_order": {"agree": 0, "disagree": 0, "too_close_to_tell": 3}}, "TASK against r²SCAN": {"on_each_pair's_order": {"agree": 0, "disagree": 0, "too_close_to_tell": 3}, "mean_difference": -0.0613, "mean_absolute_difference_as_percent_of_the_mean_size": 4.9}, "LAK against r²SCAN": {"on_each_pair's_order": {"agree": 0, "disagree": 0, "too_close_to_tell": 3}, "mean_difference": -0.13, "mean_absolute_difference_as_percent_of_the_mean_size": 10.4}}}]}